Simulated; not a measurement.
{"formula": "La20Cu9O40", "space_group": "P-1", "property": "electric field gradients and quadrupole couplings", "method": {"name": "r²SCAN", "program": "dft", "known_error": "In our tests on 74 crystals, none a known magnet or with a U, 83 quadrupole couplings lay typically 10% from the measured ones, but small ones can be far off, and in four salts with nearly degenerate d orbitals Fe's Mössbauer splittings were mostly 1.6 to 3 times too large."}, "notes": ["The gradients are for atoms at rest. Vzz is the tensor's principal value of largest size. A coupling is the size of eQVzz/h, for the isotope's tabulated quadrupole moment Q (Stone, IAEA, INDC(NDS)-0833, 2021). A site's number counts its element's sites in the structure's order.", "The gradients are those of the magnetic state, whose order, uneven filling of the orbitals or slight distortion can give a site a gradient or an asymmetry that the structure's symmetry forbids. Where it makes a site's atoms differ, the largest is given. An NQR line leaves out the hyperfine field of that order, which would split it.", "The remaining notes are on the crystal's structure and ground state.", "r²SCAN can choose the wrong magnetic order, or give one to a crystal that really has none."], "caution": "Some of these results are doubtful; see the notes after them.", "structure": {"cell": {"a": 8.925, "b": 10.328, "c": 11.635, "alpha": 99.56, "beta": 109.8, "gamma": 104.05}, "sites": [["La", "2i", 0.0101, 0.3107, 0.9796], ["La", "2i", 0.0162, 0.7989, 0.4879], ["La", "2i", 0.1745, 0.5817, 0.3203], ["La", "2i", 0.1847, 0.0874, 0.8166], ["La", "2i", 0.2031, 0.7002, 0.7703], ["La", "2i", 0.2227, 0.2142, 0.287], ["La", "2i", 0.3769, 0.9837, 0.109], ["La", "2i", 0.381, 0.4907, 0.6167], ["La", "2i", 0.4064, 0.1106, 0.5798], ["La", "2i", 0.4218, 0.6125, 0.0893], ["Cu", "1a", 0, 0, 0], ["Cu", "2i", 0.202, 0.8998, 0.301], ["Cu", "2i", 0.1999, 0.3998, 0.8003], ["Cu", "2i", 0.4, 0.2979, 0.0988], ["Cu", "2i", 0.4017, 0.8032, 0.601], ["O", "2i", 0.0015, 0.2426, 0.7424], ["O", "2i", 0.0615, 0.5374, 0.8938], ["O", "2i", 0.0929, 0.3478, 0.3746], ["O", "2i", 0.0968, 0.9549, 0.1544], ["O", "2i", 0.1079, 0.4453, 0.65], ["O", "2i", 0.1196, 0.0649, 0.4238], ["O", "2i", 0.1347, 0.8591, 0.9029], ["O", "2i", 0.1943, 0.1563, 0.0548], ["O", "2i", 0.2144, 0.6535, 0.5506], ["O", "2i", 0.2601, 0.9413, 0.6892], ["O", "2i", 0.289, 0.7497, 0.171], ["O", "2i", 0.2931, 0.3566, 0.9541], ["O", "2i", 0.3069, 0.8424, 0.4465], ["O", "2i", 0.3162, 0.4563, 0.228], ["O", "2i", 0.3349, 0.2612, 0.7068], ["O", "2i", 0.3965, 0.5586, 0.8564], ["O", "2i", 0.4086, 0.043, 0.3452], ["O", "2i", 0.4625, 0.3392, 0.4938], ["O", "2i", 0.4779, 0.1412, 0.971], ["O", "2i", 0.4938, 0.7593, 0.7538]], "relaxed_in": "r²SCAN", "starting_structure": "a calculated one from the Materials Project"}, "values": {"sites": {"La1": {"Vzz_1e21_V_per_m2": -17.9, "asymmetry": 0.1, "isotope": "139La", "quadrupole_coupling_size_MHz": 89.2, "highest_NQR_line_MHz": 19.1}, "La2": {"Vzz_1e21_V_per_m2": -19.8, "asymmetry": 0.14, "isotope": "139La", "quadrupole_coupling_size_MHz": 98.7, "highest_NQR_line_MHz": 21.1}, "La3": {"Vzz_1e21_V_per_m2": -17.7, "asymmetry": 0.08, "isotope": "139La", "quadrupole_coupling_size_MHz": 88.3, "highest_NQR_line_MHz": 18.9}, "La4": {"Vzz_1e21_V_per_m2": -18.0, "asymmetry": 0.04, "isotope": "139La", "quadrupole_coupling_size_MHz": 89.8, "highest_NQR_line_MHz": 19.2}, "La5": {"Vzz_1e21_V_per_m2": -17.8, "asymmetry": 0.14, "isotope": "139La", "quadrupole_coupling_size_MHz": 88.7, "highest_NQR_line_MHz": 19.0}, "La6": {"Vzz_1e21_V_per_m2": -18.0, "asymmetry": 0.27, "isotope": "139La", "quadrupole_coupling_size_MHz": 89.4, "highest_NQR_line_MHz": 19.0}, "La7": {"Vzz_1e21_V_per_m2": -15.6, "asymmetry": 0.32, "isotope": "139La", "quadrupole_coupling_size_MHz": 77.8, "highest_NQR_line_MHz": 16.5}, "La8": {"Vzz_1e21_V_per_m2": -20.3, "asymmetry": 0.04, "isotope": "139La", "quadrupole_coupling_size_MHz": 101, "highest_NQR_line_MHz": 21.6}, "La9": {"Vzz_1e21_V_per_m2": -17.1, "asymmetry": 0.13, "isotope": "139La", "quadrupole_coupling_size_MHz": 85.0, "highest_NQR_line_MHz": 18.2}, "La10": {"Vzz_1e21_V_per_m2": -17.9, "asymmetry": 0.05, "isotope": "139La", "quadrupole_coupling_size_MHz": 89.2, "highest_NQR_line_MHz": 19.1}, "Cu1": {"Vzz_1e21_V_per_m2": -10.2, "asymmetry": 0.09, "Vzz_axis": "at 90° to its shortest bond (to O)", "isotope": "63Cu", "quadrupole_coupling_size_MHz": 54.1, "highest_NQR_line_MHz": 27.1}, "Cu2": {"Vzz_1e21_V_per_m2": -9.91, "asymmetry": 0.09, "Vzz_axis": "at 90° to its shortest bond (to O)", "isotope": "63Cu", "quadrupole_coupling_size_MHz": 52.7, "highest_NQR_line_MHz": 26.4}, "Cu3": {"Vzz_1e21_V_per_m2": -10.1, "asymmetry": 0.09, "Vzz_axis": "at 89° to its shortest bond (to O)", "isotope": "63Cu", "quadrupole_coupling_size_MHz": 53.7, "highest_NQR_line_MHz": 26.9}, "Cu4": {"Vzz_1e21_V_per_m2": -9.93, "asymmetry": 0.29, "Vzz_axis": "at 89° to its shortest bond (to O)", "isotope": "63Cu", "quadrupole_coupling_size_MHz": 52.8, "highest_NQR_line_MHz": 26.8}, "Cu5": {"Vzz_1e21_V_per_m2": -14.0, "asymmetry": 0.07, "Vzz_axis": "at 89° to its shortest bond (to O)", "isotope": "63Cu", "quadrupole_coupling_size_MHz": 74.4, "highest_NQR_line_MHz": 37.2}, "O1": {"Vzz_1e21_V_per_m2": 9.86, "asymmetry": 0.32, "isotope": "17O", "quadrupole_coupling_size_MHz": 6.11, "highest_NQR_line_MHz": 1.8}, "O2": {"Vzz_1e21_V_per_m2": -2.15, "asymmetry": 0.22, "isotope": "17O", "quadrupole_coupling_size_MHz": 1.33, "highest_NQR_line_MHz": 0.396}, "O3": {"Vzz_1e21_V_per_m2": -3.24, "asymmetry": 0.05, "isotope": "17O", "quadrupole_coupling_size_MHz": 2.0, "highest_NQR_line_MHz": 0.601}, "O4": {"Vzz_1e21_V_per_m2": 9.28, "asymmetry": 0.34, "isotope": "17O", "quadrupole_coupling_size_MHz": 5.75, "highest_NQR_line_MHz": 1.69}, "O5": {"Vzz_1e21_V_per_m2": 4.85, "asymmetry": 0.54, "isotope": "17O", "quadrupole_coupling_size_MHz": 3.0, "highest_NQR_line_MHz": 0.858}, "O6": {"Vzz_1e21_V_per_m2": -1.25, "asymmetry": 0.94, "isotope": "17O", "quadrupole_coupling_size_MHz": 0.776, "highest_NQR_line_MHz": 0.207}, "O7": {"Vzz_1e21_V_per_m2": -1.67, "asymmetry": 0.29, "isotope": "17O", "quadrupole_coupling_size_MHz": 1.03, "highest_NQR_line_MHz": 0.305}, "O8": {"Vzz_1e21_V_per_m2": 8.94, "asymmetry": 0.36, "isotope": "17O", "quadrupole_coupling_size_MHz": 5.54, "highest_NQR_line_MHz": 1.62}, "O9": {"Vzz_1e21_V_per_m2": 8.43, "asymmetry": 0.36, "isotope": "17O", "quadrupole_coupling_size_MHz": 5.22, "highest_NQR_line_MHz": 1.53}, "O10": {"Vzz_1e21_V_per_m2": -2.3, "asymmetry": 0.36, "isotope": "17O", "quadrupole_coupling_size_MHz": 1.42, "highest_NQR_line_MHz": 0.417}, "O11": {"Vzz_1e21_V_per_m2": -1.72, "asymmetry": 0.46, "isotope": "17O", "quadrupole_coupling_size_MHz": 1.06, "highest_NQR_line_MHz": 0.307}, "O12": {"Vzz_1e21_V_per_m2": 8.68, "asymmetry": 0.37, "isotope": "17O", "quadrupole_coupling_size_MHz": 5.38, "highest_NQR_line_MHz": 1.57}, "O13": {"Vzz_1e21_V_per_m2": 11.6, "asymmetry": 0.29, "isotope": "17O", "quadrupole_coupling_size_MHz": 7.19, "highest_NQR_line_MHz": 2.12}, "O14": {"Vzz_1e21_V_per_m2": -1.49, "asymmetry": 0.23, "isotope": "17O", "quadrupole_coupling_size_MHz": 0.92, "highest_NQR_line_MHz": 0.273}, "O15": {"Vzz_1e21_V_per_m2": -2.1, "asymmetry": 0.35, "isotope": "17O", "quadrupole_coupling_size_MHz": 1.3, "highest_NQR_line_MHz": 0.382}, "O16": {"Vzz_1e21_V_per_m2": 9.19, "asymmetry": 0.34, "isotope": "17O", "quadrupole_coupling_size_MHz": 5.69, "highest_NQR_line_MHz": 1.67}, "O17": {"Vzz_1e21_V_per_m2": 10.5, "asymmetry": 0.31, "isotope": "17O", "quadrupole_coupling_size_MHz": 6.49, "highest_NQR_line_MHz": 1.91}, "O18": {"Vzz_1e21_V_per_m2": -1.9, "asymmetry": 0.52, "isotope": "17O", "quadrupole_coupling_size_MHz": 1.18, "highest_NQR_line_MHz": 0.337}, "O19": {"Vzz_1e21_V_per_m2": -1.66, "asymmetry": 0.41, "isotope": "17O", "quadrupole_coupling_size_MHz": 1.02, "highest_NQR_line_MHz": 0.298}, "O20": {"Vzz_1e21_V_per_m2": 11.1, "asymmetry": 0.3, "isotope": "17O", "quadrupole_coupling_size_MHz": 6.88, "highest_NQR_line_MHz": 2.03}}}, "ground_state": {"method": "r²SCAN", "program": "dft", "energy_above_hull_meV_per_atom": 33, "magnetic_order": "antiferromagnetic"}, "notes_on_the_results": {"notes": ["By Löwdin's projections, Cu1's d orbitals hold 9.31 electrons, and dxy + dx²−y² − (dxz + dyz)/2 − dz² is −0.53, with z along the axis of Vzz; Cu3's d orbitals hold 9.30 electrons, and dxy + dx²−y² − (dxz + dyz)/2 − dz² is −0.54, with z along the axis of Vzz; Cu5's d orbitals hold 9.24 electrons, and dxy + dx²−y² − (dxz + dyz)/2 − dz² is −0.62, with z along the axis of Vzz. These counts move charge from anions to cations, so they compare only between sites with like neighbours, and to about 0.03 electron. A positive imbalance makes Vzz more positive, but uneven p orbitals, which aren't counted, often outweigh it.", "Where the asymmetry is near 1, Vzz's sign and axis say little.", "The remaining notes are on the crystal's structure and ground state.", "Without a U, the gap in r²SCAN of a compound with moments on an open d shell can be several times too narrow."]}, "run_times": {"this_property": ["r²SCAN single point with electric field gradients (138 atoms, 48 k-points, spin-polarised): 81 min on 32 vCPUs (AMD EPYC).", "r²SCAN single point (138 atoms, 48 k-points, spin-polarised): 78 min on 32 vCPUs (AMD EPYC).", "Together these used 84 vCPU-hours."]}}